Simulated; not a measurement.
{"formula": "YScZr2As4", "space_group": "P2/m", "property": "Bader charges", "method": {"name": "r²SCAN, with Bader's analysis of the density", "program": "our DFT code", "known_error": "In our tests on over 100 crystals, our DFT code's and VASP's mean charges of an element differed by 0.01 e in the median, and by about 0.3 e at most, in perchlorates, where our DFT code's match a calculation with all the electrons."}, "notes": ["A Bader charge is not an oxidation state: in a salt it's usually smaller, and in an alloy it also counts how the atoms share the space.", "Our own script averages the atoms' charges, and gives any maximum of the density on a bond between two like atoms of a non-metal or metalloid to those atoms.", "Electrons between the atoms, as in an electride, count as an atom's unless the density has a maximum there."], "values": {"mean_charges_e": {"Y": 1.74, "Sc": 1.65, "Zr": 1.74, "As": -1.72}, "mean_basin_volumes_Å3": {"Y": 14.8, "Sc": 11.5, "Zr": 14.6, "As": 28.8}}, "structure": {"cell": {"a": 6.763, "b": 3.909, "c": 6.839, "beta": 109.32}, "sites": [["Y", "1a", 0, 0, 0], ["Sc", "1e", 0.5, 0.5, 0], ["Zr", "1f", 0, 0.5, 0.5], ["Zr", "1g", 0.5, 0, 0.5], ["As", "2m", 0.2551, 0, 0.7462], ["As", "2n", 0.2592, 0.5, 0.2586]], "relaxed_in": "r²SCAN", "starting_structure": "a calculated one from the Alexandria database"}, "ground_state": {"method": "r²SCAN", "program": "our DFT code", "energy_above_hull_meV_per_atom": 32, "magnetic_order": "none"}, "run_times": {"this_property": ["Our DFT code, r²SCAN single point with Bader charges (8 atoms, 540 k-points): 13 s on 16 vCPUs (AMD EPYC)."]}}